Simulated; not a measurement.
{"formula": "Cs2VO(P2O7)", "space_group": "Pnma", "property": "dielectric response", "method": {"name": "r²SCAN+U (U = 1 eV on V) finite displacements for the vibrations and the Born charges, by forces and Berry phases, and HSE06 perturbation theory for the electronic permittivity, at 0 K, in its magnetic order", "program": "dft", "known_error": "In our tests of this method on magnetic insulators in which HSE06 gave a value, most of them with a U, the electronic permittivity was typically 5% from the measured one (12 crystals, whose mean errors reached 10%), and the static one typically 7% (15, many measured at room temperature, whose mean errors reached 21%)."}, "notes": ["Perturbation theory here doesn't take r²SCAN with spin, so the electronic permittivity is HSE06's, on the same structure.", "The indices and the reflectance, at normal incidence, hold well below the gap and above the vibrations, and the polarisability is by Clausius and Mossotti's relation. A single permittivity is a mean over directions, and the single index and the reflectance follow from the mean electronic permittivity. The principal indices are listed lowest first, and the birefringence is their spread.", "Tensors have x along a and y in the plane of a and b, and a Born tensor is that of the atom at its site's listed position, with a row for each direction of the field. An element's sites are numbered in the structure's order.", "The listed frequencies are harmonic, at Γ and transverse, with each degenerate set given once. Stability away from Γ wasn't calculated.", "The remaining notes are on the crystal's structure and ground state.", "r²SCAN+U can choose the wrong magnetic order, or give one to a crystal that really has none.", "A U can give moments to a compound with one d electron that really has none, as it does the metal SrVO₃, and VO₂, whose ions really pair."], "caution": "Some of these results are doubtful; see the notes after them.", "structure": {"cell": {"a": 13.402, "b": 7.264, "c": 9.542}, "sites": [["Cs", "4c", 0.0946, 0.25, 0.1277], ["Cs", "4c", 0.3997, 0.25, 0.914], ["V", "4c", 0.2879, 0.25, 0.4805], ["P", "8d", 0.1592, 0.0468, 0.7284], ["O", "4c", 0.1636, 0.25, 0.7996], ["O", "4c", 0.3994, 0.25, 0.5396], ["O", "8d", 0.0538, 0.5127, 0.711], ["O", "8d", 0.2154, 0.0631, 0.5882], ["O", "8d", 0.2233, 0.566, 0.8292]], "relaxed_in": "r²SCAN+U (U = 1 eV on V)", "starting_structure": "a measured one from the Crystallography Open Database"}, "values": {"static_permittivity": 6.35, "electronic_permittivity": 2.51, "ionic_permittivity": 3.84, "refractive_index": 1.58, "principal_refractive_indices": [1.58, 1.582, 1.592], "birefringence": 0.013, "reflectance_below_the_gap": 0.051, "electronic_polarisability_Å3_per_formula_unit": 18.6, "static_permittivity_tensor": [[5.38, 0, 0], [0, 7.14, 0], [0, 0, 6.54]], "electronic_permittivity_tensor": [[2.5, 0, 0], [0, 2.5, 0], [0, 0, 2.54]], "born_charges_e": [{"site": "Cs1", "mean": 1.37, "tensor": [[1.62, 0, -0.1], [0, 1.27, 0], [-0.05, 0, 1.21]]}, {"site": "Cs2", "mean": 1.33, "tensor": [[1.4, 0, -0.17], [0, 1.29, 0], [-0.12, 0, 1.29]]}, {"site": "V", "mean": 3.36, "tensor": [[2.8, 0, -0.42], [0, 3.47, 0], [-0.59, 0, 3.81]]}, {"site": "P", "mean": 3.63, "tensor": [[3.3, 0.06, -0.29], [-0.09, 3.8, -0.54], [0.26, -0.5, 3.8]]}, {"site": "O1", "mean": -1.82, "tensor": [[-0.94, 0, 0.11], [0, -3.15, 0], [-0.04, 0, -1.36]]}, {"site": "O2", "mean": -1.22, "tensor": [[-2.05, 0, -0.39], [0, -0.71, 0], [-0.19, 0, -0.89]]}, {"site": "O3", "mean": -1.52, "tensor": [[-2.02, 0.17, -0.03], [0.29, -1.31, -0.12], [-0.13, -0.1, -1.22]]}, {"site": "O4", "mean": -1.79, "tensor": [[-1.51, -0.47, 0.89], [-0.48, -1.54, 0.58], [0.91, 0.61, -2.34]]}, {"site": "O5", "mean": -1.83, "tensor": [[-1.19, -0.2, -0.24], [-0.48, -2.04, -1.23], [-0.52, -1.14, -2.27]]}], "infrared_active_frequencies_cm-1": [44, 47, 48, 55, 56, 58, 59, 63, 75, 81, 81, 89, 97, 101, 127, 131, 147, 161, 187, 211, 213, 221, 244, 259, 289, 291, 323, 338, 346, 358, 380, 386, 393, 427, 428, 487, 513, 532, 537, 564, 575, 576, 607, 615, 726, 736, 879, 1002, 1003, 1009, 1026, 1041, 1043, 1076, 1162, 1192, 1209, 1254], "permittivity_that_each_adds": [0.02, 0.12, 0.58, 0.03, 0.01, 0.13, 0.03, 0.09, 0.41, 0.27, 0.12, 0.51, 0.18, 0.0, 0.0, 0.04, 0.0, 0.0, 0.01, 0.0, 0.0, 0.01, 0.0, 0.03, 0.0, 0.01, 0.0, 0.02, 0.22, 0.03, 0.09, 0.07, 0.02, 0.0, 0.05, 0.11, 0.0, 0.01, 0.0, 0.0, 0.02, 0.12, 0.0, 0.0, 0.02, 0.0, 0.1, 0.04, 0.01, 0.07, 0.08, 0.05, 0.01, 0.01, 0.0, 0.0, 0.06, 0.0], "other_optical_frequencies_cm-1": [11, 29, 29, 33, 35, 41, 44, 46, 47, 53, 55, 58, 58, 59, 62, 63, 65, 65, 66, 66, 78, 79, 80, 93, 98, 110, 112, 130, 132, 146, 160, 190, 193, 194, 202, 210, 228, 246, 249, 249, 259, 284, 284, 287, 290, 296, 298, 326, 338, 347, 361, 381, 388, 391, 402, 403, 424, 425, 481, 481, 488, 516, 534, 534, 534, 537, 562, 577, 580, 582, 583, 609, 615, 726, 737, 879, 888, 889, 1003, 1003, 1003, 1004, 1017, 1028, 1031, 1031, 1041, 1047, 1075, 1164, 1195, 1195, 1196, 1229, 1239], "highest_polar_longitudinal_frequency_cm-1": 1259}, "ground_state": {"method": "r²SCAN+U", "program": "dft", "energy_above_hull_meV_per_atom": 0, "magnetic_order": "ferromagnetic", "kind_of_order_is_decided_in_this_method": false}, "notes_on_the_results": {"notes": ["Of the 3.84 that the ions add to the mean permittivity, 0.58 comes from the vibration at 48 cm⁻¹ (kinetic energy 74% Cs and 16% O), 0.51 from that at 89 cm⁻¹ (47% Cs, 35% O and 11% P) and 0.41 from that at 75 cm⁻¹ (42% Cs, 40% O and 11% P). The lowest vibration that adds 0.1 or more is at 47 cm⁻¹ (88% Cs), and adds 0.12. The polar vibrations' mean frequency, weighted by what each adds and taken over inverse squares, is 79 cm⁻¹.", "The lowest optical vibration's kinetic energy is 50% O and 42% Cs, and the highest one's 57% O and 43% P.", "The lowest frequency is too near zero to tell whether the crystal would distort, since for such a vibration a real one under 20 cm⁻¹ can't be told from an imaginary one.", "The structure's symmetry forbids piezoelectricity.", "For comparison, the crystal was relaxed again and calculated wholly in PBEsol, with a U of 2.4 eV on V. Its volume there is 0.8% smaller. Its gap on the k-mesh is then 2.61 eV. That gives a mean electronic permittivity of 2.74 and a static one of 7.34, with the lowest vibration at 11i cm⁻¹. That relaxation, and any run in PBEsol with phonons or Berry phases, count in this record's times, but not in its values.", "The remaining notes are on the crystal's structure and ground state.", "The magnetic order is undecided, since the lowest states are too close to rank with confidence."]}, "run_times": {"this_property": ["r²SCAN+U finite-difference Γ-point phonons with their ground state (52 atoms, 16 k-points, spin-polarised): 51 min on 16 vCPUs (Intel Xeon).", "r²SCAN+U single point with Berry-phase polarisation, 45 runs (52 atoms, 36 k-points, spin-polarised): 30 s to 4.2 min each on 16 vCPUs, summing to 90 min.", "HSE06 single point (52 atoms, 8 k-points, spin-polarised): 33 min on 16 vCPUs (Intel Xeon).", "HSE06 DFPT permittivity and Born charges with their ground state (52 atoms, 8 k-points, further k-points of its own for the field's response, spin-polarised): 27 min on 32 vCPUs (Intel Xeon).", "PBEsol+U single point, 2 runs (52 atoms, 12 k-points, spin-polarised): 38 to 53 s each on 4 vCPUs (Intel Xeon).", "PBEsol+U single point (52 atoms, 54 k-points, spin-polarised): 42 s on 16 vCPUs (Intel Xeon).", "PBEsol+U search for the lowest filling of the orbitals (52 atoms, 4 k-points, spin-polarised, light settings): 55 s on 4 vCPUs (Intel Xeon).", "PBEsol+U relaxation (52 atoms, 12 k-points, spin-polarised, 8 steps): 67 s on 16 vCPUs (Intel Xeon).", "PBEsol+U single point with band energies, 2 runs (52 atoms, 54 k-points, spin-polarised): 64 s (bands at 4 k-points) and 85 s (bands at 48 k-points) on 16 vCPUs (Intel Xeon).", "PBEsol+U DFPT Γ-point phonons, permittivity and Born charges with their ground state (52 atoms, 16 k-points, further k-points of its own for the field's response, spin-polarised): 15 min on 16 vCPUs (Intel Xeon).", "Together these used 66 vCPU-hours."]}}